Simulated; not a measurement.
{"formula": "MnPSe3", "space_group": "R-3", "property": "relaxed structure and ground state", "method": {"name": "r²SCAN+D3", "program": "dft", "in_general": "The crystal is relaxed with density functional theory in a plane-wave PAW code, using r²SCAN+D3, with spin. That is r²SCAN, a meta-GGA functional, with the D3(BJ) correction for dispersion forces. DFT starts from a learned potential's guess (PET-MAD or PET-OMat) where that lies near the starting structure, and from the starting structure too where the guess goes far. A few collinear magnetic orders are tried wherever a moment survives, and the relaxation keeps the starting symmetry unless such an order lowers it. All this is at 0 K, for perfectly ordered crystals, without zero-point energy, spin–orbit coupling or a Hubbard U. D3 adds an attraction between pairs of atoms, whose strength goes by their elements and their numbers of neighbours. It is used with Becke–Johnson damping and without its three-body term. D4 has one, but its pair terms differ too, since they depend on charges and have other fitted numbers. In the binding between layers, chains or molecules, that difference outweighed the triples in about half of 38 crystals that we compared. For some elements the pairs' strength can change abruptly with the number of neighbours, which put steps of up to 75 meV per atom in the energies of their measured crystals as we scaled the cells. Such steps turned up with Cr, Mn, Fe, Co, Ni, Ge, Mo, Tc, Ru, Pd, In, Sn, W, Re, Tl and Pb, though seldom with some of them."}, "notes": ["The dispersion term of r²SCAN+D3 can change abruptly with an atom's number of neighbours. As we scaled measured crystals' cells, this put steps of up to 75 meV per atom in the energies of some with Mn. We didn't check this crystal or its elements' references for such a step. One could make its cell and energy wrong."], "caution": "Some of these results are doubtful; see the notes after them.", "values": {"volume_Å3_per_atom": 23.24, "density_g_per_cm3": 4.61, "formation_energy_eV_per_atom": -0.529, "band_gap_eV": 1.59, "least_direct_gap_eV": 1.66, "magnetic_order": "antiferromagnetic", "net_spin_moment_μB_per_formula_unit": 0.0, "largest_atomic_spin_moment_μB": 4.38}, "structure": {"cell": {"a": 6.344, "c": 20.005}, "sites": [["Mn", "6c", 0, 0, 0.1675], ["P", "6c", 0, 0, 0.4445], ["Se", "18f", -0.0009, 0.3352, 0.2514]], "relaxed_in": "r²SCAN+D3", "starting_structure": "a calculated one from the Materials Project", "before_relaxation": {"space_group": "R-3", "cell": {"a": 6.4, "c": 20.716}, "sites": [["Mn", "6c", 0, 0, 0.1676], ["P", "6c", 0, 0, 0.4464], ["Se", "18f", 0.0017, 0.3378, 0.2488]]}}, "notes_on_the_results": {"notes": ["Relaxed MnPSe₃: space group R-3, 10 atoms in the primitive cell, 23.24 Å³ per atom, 4.61 g/cm³", "Neighbours: Mn has 6 Se at 2.71 Å [MnSe₆ octahedron, angles 84 to 95°]. P has 3 Se at 2.19 Å and 1 P at 2.22 Å. Se has 1 P at 2.19 Å and 2 Mn at 2.71 Å. The shortest Mn–Mn distance is 3.66 Å.", "The strongest bonds, judged by their lengths, form layers, and the shortest contact between those is Se–Se at 3.89 Å.", "Formation energy: −0.529 eV per atom, from antiferromagnetic δ-Mn (space group Im-3m, not its usual form), black P (space group Cmce; measured enthalpies usually start from red P or else from white P, which lies higher) and trigonal Se (space group P3_121).", "D3's coefficients for Mn aren't steady in this crystal. As its lengths go from 85% to 102%, their change moves D3's energy by 33 meV per atom, by the program s-dftd3. In our tests of HSE06+D3, crystals in which it moved by over 8 meV per atom typically came out 2% larger in volume than in r²SCAN+rVV10, and others 3% smaller. So this cell and its energy may be false.", "Magnetism: antiferromagnetic, with no net moment. Spins are opposed in all of the Mn–Mn pairs at 3.66 Å. The spins form alternating (101) layers, 1.8 to 3.5 Å apart. The moments within atomic spheres, whose radii are about 0.4 of each atom's shortest bond and so grow with it, are Mn ±4.38 μB.", "This is the lowest state found from eight collinear starts. On the structure relaxed from parallel spins, rougher runs with fewer k-points give the states these energies in meV per Mn, by the share of Mn–Mn pairs that are opposed: this order (all at 3.67 Å and all at 6.71 Å), −45; all at 3.67 Å and none at 6.71 Å, −44; 1/3 at 3.67 Å and all at 6.71 Å, −30; 1/3 at 3.67 Å and none at 6.71 Å, −30; parallel, 0. With each relaxed and with the full k-points, this state lies 46 meV per Mn below parallel spins. The list leaves out further states, from −23 up.", "Band gap (r²SCAN+D3): 1.59 eV, indirect, from a point near k = (0.31, −0.16, 0.21) to a point near k = (0.33, 0.33, 0.1). The least direct gap is 1.66 eV, at a point near k = (0.65, −0.32, 0.59). Here k is in the reciprocal axes of the conventional cell."], "on_the_method": {"caveats": ["D3's coefficients for Mn aren't steady in this crystal. As its lengths go from 85% to 102%, their change moves D3's energy by 33 meV per atom, by the program s-dftd3. In our tests of HSE06+D3, crystals in which it moved by over 8 meV per atom typically came out 2% larger in volume than in r²SCAN+rVV10, and others 3% smaller. So this cell and its energy may be false.", "D3's coefficients change steeply with this crystal's size, which may have given it a false cell, energy, modulus or magnetic order."]}}, "run_times": {"this_calculation": ["r²SCAN+D3 single point, 5 runs (spin-polarised): from 7 s (10 atoms, 50 k-points) to 11 s (20 atoms, 32 k-points, light settings) on 4 vCPUs (AMD EPYC), summing to 47 s.", "r²SCAN+D3 single point, 5 runs (spin-polarised): from 7 s (10 atoms, 200 k-points) to 24 s (20 atoms, 32 k-points, light settings) on 16 vCPUs (AMD EPYC), summing to 56 s.", "r²SCAN+D3 relaxation, 5 runs (10 atoms, spin-polarised): from 10 s (98 k-points, 2 steps) to 18 s (81 k-points, 8 steps) on 16 vCPUs, summing to 61 s.", "r²SCAN+D3 single point with band energies, 3 runs (10 atoms, 196 k-points, spin-polarised): from 11 s to 17 s (both of those: bands at 45 k-points) on 16 vCPUs (AMD EPYC), summing to 45 s.", "s-dftd3, D3 dispersion energies at several volumes (10 atoms): 2 s on 4 vCPUs (Intel Xeon).", "Together these used 46 vCPU-minutes."]}}